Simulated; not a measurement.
{"formula": "GdPSe3S", "space_group": "P-1", "property": "Bader charges", "method": {"name": "r²SCAN+rVV10, with Bader's analysis of the density", "program": "our DFT code", "known_error": "In our tests on over 100 crystals, our DFT code's and VASP's mean charges of an element differed by 0.01 e in the median, and by about 0.3 e at most, in perchlorates, where our DFT code's match a calculation with all the electrons."}, "notes": ["Sites are numbered by element in the order of the structure's list, and are given only where an element's atoms differ by 0.05 e or more.", "A Bader charge is not an oxidation state: in a salt it's usually smaller, and in an alloy it also counts how the atoms share the space.", "Our own script averages the atoms' charges, and gives any maximum of the density on a bond between two like atoms of a non-metal or metalloid to those atoms.", "The remaining notes are on the crystal's structure and ground state.", "The gap in r²SCAN+rVV10 is typically 20 to 30% too narrow, by our tests.", "r²SCAN+rVV10 can choose the wrong magnetic order, or give one to a crystal that really has none."], "caution": "The crystal's structure or ground state is in some doubt; see the notes after the results.", "structure": {"cell": {"a": 6.599, "b": 6.74, "c": 7.076, "alpha": 88.02, "beta": 87.64, "gamma": 85.19}, "sites": [["Gd", "2i", 0.2064, 0.2121, 0.0623], ["P", "2i", 0.2973, 0.7571, 0.7931], ["Se", "2i", 0.1042, 0.5097, 0.7484], ["Se", "2i", 0.3741, 0.7651, 0.0973], ["Se", "2i", 0.4343, 0.2563, 0.3922], ["S", "2i", 0.0962, 0.0038, 0.7451]], "relaxed_in": "r²SCAN+rVV10", "starting_structure": "a calculated one from the Open Quantum Materials Database"}, "values": {"mean_charges_e": {"Gd": 1.89, "P": 0.73, "Se": -0.58, "S": -0.89}, "charges_of_unlike_sites_e": {"Se1": -0.62, "Se2": -0.63, "Se3": -0.48}, "mean_basin_volumes_Å3": {"Gd": 17.4, "P": 13.5, "Se": 32.4, "S": 28.3}}, "ground_state": {"method": "r²SCAN+rVV10", "program": "our DFT code", "energy_above_hull_meV_per_atom": 5, "magnetic_order": "antiferromagnetic", "kind_of_order_is_decided_in_this_method": false}, "notes_on_the_results": {"notes": ["The remaining notes are on the crystal's structure and ground state.", "The magnetic order is undecided, since the lowest states are too close to rank with confidence.", "The gap depends on the order: in r²SCAN+rVV10 and on the same k-points, another state, with a net moment of 7.0 μB per formula unit, has a gap that is 0.12 eV narrower."]}, "run_times": {"this_property": ["Our DFT code, r²SCAN+rVV10 single point with Bader charges (24 atoms, 64 k-points, spin-polarised): 7.5 min on 16 vCPUs (Intel Xeon)."]}}